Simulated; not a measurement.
{"formula": "Rb3Ag2NiBr9", "space_group": "P-3m1", "property": "Bader charges", "method": {"name": "r²SCAN+U+rVV10 (U = 2.4 eV on Ni), with Bader's analysis of the density", "program": "our DFT code", "known_error": "In our tests on over 100 crystals, our DFT code's and VASP's mean charges of an element differed by 0.01 e in the median, and by about 0.3 e at most, in perchlorates, where our DFT code's match a calculation with all the electrons."}, "notes": ["Sites are numbered by element in the order of the structure's list, and are given only where an element's atoms differ by 0.05 e or more.", "A Bader charge is not an oxidation state: in a salt it's usually smaller, and in an alloy it also counts how the atoms share the space.", "Our own script averages the atoms' charges, and gives any maximum of the density on a bond between two like atoms of a non-metal or metalloid to those atoms.", "Electrons between the atoms, as in an electride, count as an atom's unless the density has a maximum there.", "The remaining notes are on the crystal's structure and ground state.", "r²SCAN+U+rVV10 can choose the wrong magnetic order, or give one to a crystal that really has none."], "caution": "The crystal's structure or ground state is in some doubt; see the notes after the results.", "values": {"mean_charges_e": {"Rb": 0.87, "Ag": 0.66, "Ni": 0.99, "Br": -0.55}, "charges_of_unlike_sites_e": {"Br1": -0.49, "Br2": -0.57}, "mean_basin_volumes_Å3": {"Rb": 28.7, "Ag": 16.8, "Ni": 11.1, "Br": 34.1}}, "structure": {"cell": {"a": 7.433, "c": 9.143}, "sites": [["Rb", "1a", 0, 0, 0], ["Rb", "2d", "1/3", "2/3", 0.3379], ["Ag", "2d", "1/3", "2/3", 0.8293], ["Ni", "1b", 0, 0, 0.5], ["Br", "3e", 0.5, 0, 0], ["Br", "6i", 0.1607, 0.8393, 0.6606]], "relaxed_in": "r²SCAN+U+rVV10 (U = 2.4 eV on Ni)", "starting_structure": "a calculated one from the Alexandria database"}, "ground_state": {"method": "r²SCAN+U+rVV10", "program": "our DFT code", "energy_above_hull_meV_per_atom": 34, "magnetic_order": "antiferromagnetic"}, "notes_on_the_results": {"notes": ["The remaining notes are on the crystal's structure and ground state.", "The ground state's Fermi level lies about 0.5 eV below a gap of about 1.2 eV, with 4 holes between them for every 30 atoms.", "The crystal comes out as a metal with its U, which suits insulators: a U favours moments, and an order of charges or orbitals that would open a gap can be missed."]}, "run_times": {"this_property": ["Our DFT code, r²SCAN+U+rVV10 single point with Bader charges (30 atoms, 144 k-points, spin-polarised): 2.0 min on 16 vCPUs (Intel Xeon)."]}}